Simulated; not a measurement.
{"formula": "Ba3CuSb2O9", "space_group": "Cmc2_1", "property": "effective masses", "method": {"name": "r²SCAN without spin–orbit coupling or phonons, as the bare bands' conductivity masses, averaged over each edge's carriers at 300 K", "program": "The DFT code and BoltzTraP2 26.3.1", "known_error": "We have no test on magnets or on bands as narrow as its holes', whose masses depend strongly on the functional, and whose real carriers often hop as small polarons."}, "notes": ["A carrier's mass is the harmonic mean over directions.", "The distance to the next band is the least at one k-point, among the states within 0.1 eV of the edge.", "The masses are averaged over magnetic domains.", "The moments are held in their order, which a real crystal may have lost at 300 K. Another order, even of nearly the same energy, can halve or double a heavy mass.", "Values are capped at 50 mₑ. A heavier mass is only rough, and the interpolation's noise can make it far too light.", "The remaining notes are on the crystal's structure and ground state.", "r²SCAN can choose the wrong magnetic order, or give one to a crystal that really has none."], "caution": "Some of these results are doubtful; see the notes after them.", "values": {"electron_mass_mₑ": 0.36, "electron_masses_by_direction_mₑ": {"along b": 0.27, "along a": 0.37, "along c": 0.51}, "electron_density_of_states_mass_mₑ": 0.35, "effective_density_of_conduction_states_at_300_K_per_cm3": 5.3e+18, "distance_to_the_next_conduction_band_of_its_spin_eV": 0.19, "hole_mass_mₑ": 4.8, "hole_masses_by_direction_mₑ": {"along b": 2.1, "along a": 7.6, "along c": "over 50"}, "hole_density_of_states_mass_mₑ": 5.5, "effective_density_of_valence_states_at_300_K_per_cm3": 3.3e+20, "distance_to_the_next_valence_band_of_its_spin_eV": 0.0}, "structure": {"cell": {"a": 5.776, "b": 10.133, "c": 14.414}, "sites": [["Ba", "4a", 0, 0.0069, 0], ["Ba", "4a", 0, 0.321, 0.332], ["Ba", "4a", 0, 0.3397, 0.6371], ["Cu", "4a", 0, 0.3271, 0.0968], ["Sb", "4a", 0, 0.014, 0.7443], ["Sb", "4a", 0, 0.3494, 0.9078], ["O", "4a", 0, 0.1379, 0.1638], ["O", "4a", 0, 0.1698, 0.8365], ["O", "4a", 0, 0.4858, 0.4768], ["O", "8b", 0.2276, 0.2743, 0.9953], ["O", "8b", 0.2464, 0.0803, 0.3248], ["O", "8b", 0.2467, 0.0996, 0.6737]], "relaxed_in": "r²SCAN", "starting_structure": "a calculated one from the Materials Project"}, "ground_state": {"method": "r²SCAN", "program": "dft", "energy_above_hull_meV_per_atom": 0, "magnetic_order": "antiferromagnetic"}, "notes_on_the_results": {"notes": ["Holes: 2.09 mₑ along b, 7.57 along a and 69 along c, with a harmonic mean of 4.80. Their density-of-states mass, with all bands and valleys, is 5.52 mₑ. At the edge's own wavevector, the next band of its spin lies 0.02 eV lower. Among the states within 0.1 eV of the edge, that vertical distance falls to zero.", "The gap of these bands, 0.77 eV, is well under HSE06's, 2.21, but HSE06 can overstate the gaps of such compounds, so either may be the nearer.", "The magnetic cell is twice as large as the crystal's primitive cell. That folds the bands, so the next band can be the same one, brought from another wavevector.", "The remaining notes are on the crystal's structure and ground state.", "The crystal's relaxation began in space group P6_3mc with 30 atoms in the primitive cell, and didn't keep that symmetry.", "Without a U, the gap in r²SCAN of a compound with moments on an open d shell can be several times too narrow."]}, "run_times": {"this_property": ["r²SCAN single point with band energies, 8 runs (60 atoms, 48 k-points, spin-polarised): from 2.8 min (bands at 24 k-points) to 9.5 min (bands at 160 k-points) on 16 vCPUs (AMD EPYC), summing to 61 min.", "BoltzTraP2, band interpolation and Boltzmann transport (60 atoms, 16 bands, 413 irreducible k-points): 9 s on 4 vCPUs (AMD EPYC).", "Together these used 16 vCPU-hours."]}}